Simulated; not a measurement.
{"formula": "WAl12", "space_group": "Im-3", "property": "phonon-limited electrical resistivity", "method": {"name": "Harmonic phonons and their coupling to the electrons by linear response in PBEsol, with spin–orbit coupling, and then the Boltzmann equation, whose result our own script scales to the converged plasma energy", "program": "dft", "known_error": "In our tests on 16 heavy metals it gave 0.6 to 1.3 times the measured resistivities, and typically 0.85 times."}, "notes": ["The mesh of phonons stands for a supercell 13 Å wide. The electrons' smearing of 0.4 eV, with which the phonons were calculated, can hide a weak charge-density wave. For the sums over the Fermi surface, the phonons and their coupling were interpolated onto a much denser mesh.", "The wire is a square one along an edge of the cubic cell, whose walls scatter every electron diffusely. Wires in other directions may differ: in our two tests on cubic metals, they gave up to 7% more in NiAl, and about twice as much in ReO₃.", "The mean free path isn't scaled to the converged plasma energy, and its convergence with the mesh for the Fermi surface wasn't checked. With an eighth of the points on the mesh for the Fermi surface, the resistivity comes out within 1%, and the wire's differs by under 1%. The full mesh's density of states is within 3% of the converged one. The phonons' own mesh wasn't refined.", "In our tests on 19 superconductors, which were without spin–orbit coupling, λ in PBEsol missed the value inferred from experiment by a factor of 1.4 on average.", "It's in PBEsol since we don't run r²SCAN's linear response with spin–orbit coupling."], "values": {"resistivity_300K_microohm_cm": 26, "resistivity_rise_300K_percent_per_K": 0.4, "resistivity_77K_microohm_cm": 2.6, "resistivity_of_8nm_wire_along_best_of_three_axes_300K_microohm_cm": 56, "current_weighted_mean_free_path_300K_nm": 10, "drude_lifetime_300K_fs": 15, "electronic_thermal_conductivity_by_wiedemann_franz_300K_W_per_m_K": 28, "plasma_energy_eV": 3.5, "root_mean_square_fermi_speed_1e6_m_per_s": 0.52, "states_of_both_spins_at_fermi_level_per_eV_per_atom": 0.3, "electron_phonon_coupling_lambda": 0.31, "transport_electron_phonon_coupling": 0.3, "phonon_energy_below_which_half_of_the_transport_coupling_lies_meV": 28, "phonon_energy_below_which_half_of_the_resistivity_at_77K_lies_meV": 19}, "structure": {"cell": {"a": 7.539}, "sites": [["W", "2a", 0, 0, 0], ["Al", "24g", 0, 0.1869, 0.3074]], "relaxed_in": "r²SCAN", "starting_structure": "a calculated one from the Materials Project"}, "ground_state": {"method": "r²SCAN", "program": "dft", "energy_above_hull_meV_per_atom": 17, "magnetic_order": "none"}, "notes_on_the_results": {"notes": ["In μΩ cm, the resistivity is 1207 times the transport coupling, λ_tr, over the square of the plasma energy in eV, times 0.90 for how fully 300 K excites the phonons, and times 1.00 for the rest: the current favours the states that scatter least, and the bands change within kT of the Fermi level. The rise with temperature and the value at 77 K are by Ziman's formula, which at 77 K lay 10 to 80% above the full Boltzmann equation in our tests."]}, "run_times": {"this_property": ["PBEsol single point, 2 runs (13 atoms): 5 s (4×4×4 k-mesh) and 5 s (8×8×8 k-mesh) on 4 vCPUs.", "PBEsol relaxation (13 atoms, 6×6×6 k-mesh, 4 steps): 5 s on 4 vCPUs (Intel Xeon 6975P-C).", "PBEsol+SOC DFPT electron–phonon coupling with its ground state, Boltzmann resistivity and Eliashberg equations (13 atoms, 6×6×6 k-mesh, 2×2×2 q-mesh, 14×14×14 fine k- and q-mesh): 35 min on 60 vCPUs (Intel Xeon).", "Together these used 35 vCPU-hours."]}}